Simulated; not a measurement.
{"formula": "MgMnSiO4", "space_group": "Pnma", "property": "lattice thermal conductivity", "of": {"temperature_K": 300}, "method": {"name": "the phonons' Boltzmann equation with three-phonon, four-phonon and isotope scattering but none by spins, and wave-like tunnelling between branches, on forces from r²SCAN+U", "program": "The DFT code, phono3py 4.13 and FourPhonon 1.3, with our own scripts for the force constants", "known_error": "In our test of r²SCAN near 300 K on 44 crystals that are bonded in three dimensions, it lay typically 13% above single crystals' measured values and 50% above polycrystals', and one in ten was off by a factor of 2. None of those was a metal or a magnet, or held hydrogen."}, "notes": ["The crystal is taken as perfectly ordered, and any mixing of its elements on one kind of site, as in a solid solution, would usually lower the conductivity, and greatly if their masses differ widely.", "The conductivity is a mean over directions, for the perfect lattice as it is at 0 K, whether or not that survives to this temperature.", "The force constants were fitted to the forces in 50 randomly displaced supercells, with Born charges found by perturbation theory with PBEsol+U, on the crystal as relaxed in that, with a U of 3.9 eV on Mn.", "The forces are those of the antiferromagnetic state that was calculated, at 0 K. Heat that the spins carry is left out, and so is their scattering of phonons. That scattering would lower the lattice's part, above all where the spins are disordered. In our test at 300 K, MnF₂, MnO and MnTe, and NiO and Fe₂O₃ with a U, came out at 0.7 to 1.4 times their measured conductivities, but Cr₂O₃ at 3.4 times.", "The strongest bonds set the cubic forces' share, which says little of a loosely held atom.", "The carriers' medians are weighted by the heat that each mode carries, and that of the free path needn't be the product of the other two. These medians follow whichever modes still carry the heat, so more scattering can raise them.", "The carriers' speed along a direction is only its part that way, and the figures that name no direction are of the mean.", "Branches are counted from the lowest at each wavevector.", "The phonons' mesh has 189 wavevectors, and a listed mode's share of the heat is that of all its equivalent wavevectors together. The modes nearest Γ also stand for the longer waves that the mesh misses, so their shares, and those of the lowest frequencies, depend on the mesh.", "Tunnelling between branches is in the conductivity, and is left out of the shares of the heat and of the medians.", "An element's sites are numbered in the order in which the structure lists them.", "The heat capacity and the diffusivity too are the vibrations' alone.", "Wavevectors q are in the reciprocal axes of the conventional cell.", "The remaining notes are on the crystal's structure and ground state.", "In our tests on oxides of divalent Mn or Ni, the gap in r²SCAN with a U was mostly too narrow, by up to 1.8 eV.", "r²SCAN+U can choose the wrong magnetic order, or give one to a crystal that really has none."], "structure": {"cell": {"a": 10.541, "b": 6.136, "c": 4.787}, "sites": [["Mg", "4a", 0, 0, 0], ["Mn", "4c", 0.221, 0.25, 0.4852], ["Si", "4c", 0.4108, 0.25, 0.9212], ["O", "4c", 0.0515, 0.25, 0.7338], ["O", "4c", 0.4159, 0.25, 0.2585], ["O", "8d", 0.1567, 0.537, 0.2766]], "relaxed_in": "r²SCAN+U (U = 1.7 eV on Mn)", "starting_structure": "a calculated one from the Materials Project"}, "values": {"conductivity_W_per_m_K": 6.0, "conductivity_by_axis_W_per_m_K": {"a": 3.5, "b": 7.1, "c": 7.4}, "isotopically_pure_conductivity_W_per_m_K": 6.1, "conductivity_in_100_nm_grains_W_per_m_K": 4.4, "conductivity_by_axis_within_one_100_nm_grain_W_per_m_K": {"a": 2.6, "b": 5.3, "c": 5.4}, "frequency_below_which_heat_is_carried_in_100_nm_grains_cm-1": {"50%": 102, "90%": 276}, "percent_of_heat_by_the_lowest_three_branches_in_100_nm_grains": 54, "lattice_thermal_diffusivity_mm2_per_s": 2.3, "isochoric_heat_capacity_MJ_per_m3_K": 2.62, "heat_carriers": {"median_free_path_nm": 21, "median_speed_km_per_s": 3.7, "median_lifetime_ps": 5.9, "percent_of_heat_capacity_that_carries_half_the_heat": 1.0}, "heat_carriers_along_the_best_direction": {"median_speed_km_per_s": 2.9, "median_lifetime_ps": 5.8, "percent_of_heat_capacity_that_carries_half_the_heat": 0.61}, "heat_carriers_along_the_worst_direction": {"median_speed_km_per_s": 2.4, "median_lifetime_ps": 8.3, "percent_of_heat_capacity_that_carries_half_the_heat": 0.32}, "frequency_below_which_heat_is_carried_cm-1": {"50%": 86, "90%": 233}, "percent_of_heat_by_frequency_cm-1": {"0 to 50": 11, "50 to 100": 48, "100 to 150": 20, "150 to 200": 7, "200 to 250": 4, "250 to 300": 3, "300 to 350": 2, "over 350": 4}, "percent_of_heat_by_branch": {"1": 19, "2": 27, "3": 18, "4": 6, "5": 5, "6": 2, "7 to 84": 22}, "modes_that_carry_the_most_heat": [{"branch": 3, "at": "q = (0, 0, 1/9)", "equivalent_wavevectors": 2, "frequency_cm-1": 67, "speed_km_per_s": 8.2, "lifetime_ps": 22, "percent_of_heat": 5.8}, {"branch": 2, "at": "q = (0, 1/7, 1/9)", "equivalent_wavevectors": 4, "frequency_cm-1": 51, "speed_km_per_s": 4.5, "lifetime_ps": 33, "percent_of_heat": 5.0}, {"branch": 3, "at": "q = (0, 1/7, 0)", "equivalent_wavevectors": 2, "frequency_cm-1": 60, "speed_km_per_s": 7.6, "lifetime_ps": 20, "percent_of_heat": 4.5}, {"branch": 2, "at": "q = (1/3, 0, 1/9)", "equivalent_wavevectors": 4, "frequency_cm-1": 57, "speed_km_per_s": 4.0, "lifetime_ps": 27, "percent_of_heat": 4.0}, {"branch": 3, "at": "q = (0, 1/7, 1/9)", "equivalent_wavevectors": 4, "frequency_cm-1": 86, "speed_km_per_s": 7.4, "lifetime_ps": 7.2, "percent_of_heat": 2.8}, {"branch": 2, "at": "q = (1/3, 1/7, 1/9)", "equivalent_wavevectors": 8, "frequency_cm-1": 65, "speed_km_per_s": 4.0, "lifetime_ps": 12, "percent_of_heat": 2.8}, {"branch": 1, "at": "q = (1/3, 1/7, 1/9)", "equivalent_wavevectors": 8, "frequency_cm-1": 59, "speed_km_per_s": 3.7, "lifetime_ps": 10, "percent_of_heat": 2.1}, {"branch": 1, "at": "q = (1/3, 1/7, 0)", "equivalent_wavevectors": 4, "frequency_cm-1": 50, "speed_km_per_s": 3.7, "lifetime_ps": 16, "percent_of_heat": 1.9}], "heat_capacity_weighted_anharmonic_linewidth_percent_of_frequency": 1.7, "cubic_forces_at_classical_thermal_displacements_percent_of_harmonic": 14, "four_phonon_percent_of_heat_carrying_phonons_scattering": 6, "tunnelling_percent_of_conductivity": 8}, "ground_state": {"method": "r²SCAN+U", "program": "dft", "energy_above_hull_meV_per_atom": 0, "magnetic_order": "antiferromagnetic"}, "notes_on_the_results": {"notes": ["The conductivity would be 6% higher without four-phonon scattering, and unchanged in the relaxation-time approximation.", "Our own correction for the longest sound waves, which phono3py's mesh samples poorly, gives 14% of the conductivity.", "The grains' walls are taken to scatter every phonon. The conductivity in grains includes 0.45 W/(m K) of tunnelling, which was calculated again with the walls' scattering added to the modes' widths. The values by axis within one grain include tunnelling.", "Tunnelling isn't calculated again for the mean values without four-phonon scattering and with one isotope of each element, but is held at 0.45 W/(m K).", "By the fitted force constants, the lowest optical mode at Γ is 77 cm⁻¹, moving the atoms mostly along b, with 38% of its kinetic energy on O (19% on O3 and 12% on O1), 21% on Mn, 21% on Mg and 19% on Si; and the lowest mode of the waves that double the cell, at q = (1/2, 0, 0), is 52 cm⁻¹, moving the atoms mostly along b, with 38% of its kinetic energy on O (19% on O3), 29% on Mn, 17% on Si and 16% on Mg. A mode can be low because its atoms are heavy, so these shares needn't show which atom is held most loosely.", "A separate calculation of its harmonic spectrum, by frozen waves, found no imaginary mode at its own wavevectors."]}, "run_times": {"this_property": ["Drawing of randomly displaced supercells: 2 s on 4 vCPUs (AMD EPYC).", "r²SCAN+U single point, 54 runs (spin-polarised): from 18 s (112 atoms, 2 k-points) to 68 s (140 atoms, 6 k-points) on 16 vCPUs (AMD EPYC), summing to 28 min.", "PBEsol+U single point (28 atoms, 36 k-points, spin-polarised): 28 s on 4 vCPUs (AMD EPYC).", "PBEsol+U single point (28 atoms, 120 k-points, spin-polarised): 25 s on 16 vCPUs (Intel Xeon).", "PBEsol+U relaxation (28 atoms, 36 k-points, spin-polarised, 5 steps): 16 s on 16 vCPUs (AMD EPYC).", "PBEsol+U single point with band energies, 2 runs (28 atoms, 120 k-points, spin-polarised): 27 s (bands at 15 k-points) and 36 s (bands at 67 k-points) on 16 vCPUs (AMD EPYC).", "PBEsol+U DFPT permittivity and Born charges with their ground state (28 atoms, 36 k-points, further k-points of its own for the field's response, spin-polarised): 57 s on 16 vCPUs (AMD EPYC).", "phono3py and FourPhonon, phonon Boltzmann transport with three-phonon scattering and randomly sampled four-phonon processes, after a fit of force constants to given forces (28 atoms, 189 three-phonon q-points): 4.5 min on 16 vCPUs (Intel Xeon).", "Together these used 9.3 vCPU-hours."]}}